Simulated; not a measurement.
{"title": "Selective deposition: a molecule's loss from a full layer of HCOOH [formic acid] on amorphous Al₂O₃ with 7.2 OH per nm², by heat", "notation": "A star marks what is bound to the surface. Where an atom or a bond is called the face's, it may be the layer's.", "scope": "Only a few sorts of loss were searched, and “the by-product” is whatever leaves the layer. The molecule's going back as it came isn't among them. A step that takes a proton of the face's was tried only for a molecule with one nearby. No other isomer of what leaves was searched.", "series": [{"series": "Selective deposition: a molecule's loss from a layer of HCOOH [formic acid] on each surface, by heat", "what_changes": "the surface"}, {"series": "Selective deposition: a molecule's loss from a layer of each inhibitor on amorphous Al₂O₃ with 7.2 OH per nm², by heat", "what_changes": "the inhibitor"}], "method": {"slab": "The slab was cut from a glass that the learned potential PET-MAD-S 1.6 quenched from the melt, and that r²SCAN+rVV10 relaxed to zero stress. Its lower part is held, and carries three split water molecules. That potential placed the water, and annealed the slab, and r²SCAN+rVV10 then chose among several forms. It carries a layer of CHO₂ from HCOOH, held by O–Al bonds, in place of some of the face's OH (HCOOH + OH* → CHO₂* + H₂O), with 5 in the cell, or 4.5 per nm². Learned potentials proposed that packing, and it's full by our own criterion. For each sort of loss up to three molecules were tried, from the half that the potential finds better held (or the nearest pairs, for a disulfide), and the easiest is given. A weaker one may go sooner, and the last ones later. For this record DFT relaxed all but the 52 held atoms of the slab's 121 (Al₃₆C₅H₁₄O₆₆), in a periodic cell of 10.36 by 10.70 Å at 90° (1.11 nm²) that is 27.5 Å high.", "dft": "Plane-wave PAW DFT in our DFT code, with a cutoff of 540 eV (around which the plane waves fade out), the Γ point alone, Gaussian smearing of 0.01 eV and a dipole correction. Each gas is one molecule in a box, at the same cutoff. Structures were converged on r²SCAN+rVV10's own forces, to 0.03 eV/Å unless a doubt says otherwise, by our optimiser, in which a learned potential only chooses the next point. Each energy is then a single point with a search for lower electronic states, magnetic ones included. The values in HSE06-D3(BJ), optB88-vdW, rev-vdW-DF2 and ωB97M-V are such single points on r²SCAN+rVV10's structures, and not those methods' own minima or saddles. VASP 6.6.1 repeated r²SCAN+rVV10's single points, with its own PAW datasets and a cutoff of 600 eV.", "search_for_reactions": "The sorts of reaction were chosen by rule, from the molecule's groups and the face's sites. Each was searched with the potential PET-MAD (PET-MAD-S 1.6, learned from r²SCAN without spin), with D3(BJ) added, from many conformers at a few sites of each kind, by climbing from half-made bonds and by driving them. DFT followed the likeliest paths of the likeliest sorts, going by their tops and by how firmly their products are held. A product is its own path's, and a lower one may lie at another site. A saddle has a negative curvature in DFT, and was followed down on both sides. No barrier was searched for between the layer and a path's own start. A lower path, or another reaction altogether, may exist.", "warnings": "The optimiser's points go through the program's interface for dynamics, which can warn of a trajectory's energy whenever the search jumps to an unrelated structure. A real change of electronic state at a given structure shows against its single point, and is then listed as a doubt.", "states": "All of these are r²SCAN+rVV10's, unless a key names another method. An atom's number is its place in the cell, and a bonded neighbour is any atom within about 1.3 times the sum of the covalent radii, which at a saddle can be a mere contact. Energies count from the surface before the step, with any arriving gas far away. An imaginary wavenumber is from DFT's curvature along a direction that the optimiser's model gave, so its size is a lower limit. A slab's gap and edges are those of the whole thin slab at its k-points, surface states and underside included, so they aren't the material's own. Where a molecule has no bound empty level, its LUMO is a state of its box. The dipole is the whole cell's, and is positive where its positive end is on top. Lists of vibrations hold the other atoms still, and so can give a smaller imaginary one. Positions are those of the molecule and the atoms that hold it, with the vacuum along +z."}, "known_errors": ["This method's transition states missed our check against measurements: r²SCAN+rVV10 put 18 of 19, mostly of small molecules on silicon and metals, lower against the gas than experiments do, and was off by 0.38 eV on average (76% of their mean size, or 3.7 decades in a rate at 250 °C), and rev-vdW-DF2 by 0.30 eV (59%). A second check judged r²SCAN+rVV10's mean errors by pass marks that we fixed beforehand. Its measurements are mostly of small molecules, and its desorptions mostly of weakly bound ones, near 200 K. The 55 free-energy barriers to desorption from metals were 22% off, mostly too high, which passes, but is no better than guessing one value for all (rev-vdW-DF2 was 30% off, mostly too low, and misses). Without Au and Ag r²SCAN+rVV10's error is 32%, which would miss. The 31 on bare oxides and graphite were 18% off, which passes (rev-vdW-DF2 was 29% off, and misses). The 20 prefactors of desorption were 1.5 decades off, mostly too high, which only just passes, but is no better than guessing one value for all. The 16 free-energy barriers to a first reaction on metals were 26% off, mostly too low, which misses (rev-vdW-DF2 was 26% off, mostly too low, and misses). The 14 free-energy barriers to a layer's decomposition on metals were 51% off, mostly too high, which misses, and is no better than guessing one value for all (rev-vdW-DF2 was 50% off, and misses). The worst was four times too high, in a perfect layer that left its fragments no free site, and 3 more layers gave no value. The 10 chances that a precursor reacts at a collision were 4.2 decades off, too high in 8, which misses, and is no better than guessing one value for all (rev-vdW-DF2 was 4.0 decades off, too high in 8, and misses). About half of those references are our estimates from the dose that saturates a face, whereas the calculation is for its best site. The 12 chances that H₂ or CH₄ reacts at a collision with a metal were 1.6 decades off, too high in 12, which passes (rev-vdW-DF2 was 1.0 decades off, too high in 10, and passes). The 43 full layers' densities were 27% off, which misses. On metals the outcome was right for 42 of 43 molecules that react on heating, and 18 of 27 that leave whole, which misses. Another 5 of its slowest cases hadn't ended. No rate was checked for a precursor of Mo, Ru or Hf, on a native oxide, or for any precursor on a layer.", "Outside the rates, energies are electronic ones, extrapolated to no smearing, with no zero-point, thermal or entropy terms and no spin–orbit coupling. They hold for this slab and coverage, and the slab's size wasn't varied for this case.", "The layer is one small, perfect patch, and its neighbours' rearranging adds noise to every energy. A molecule beside a gap, a step or an earlier loss may go much sooner. One that has made further bonds to the face or to its neighbours, which this layer leaves out, may go much later.", "These are calculated steps on ideal slabs, and no forecast of whether or where a film grows, even where the methods agree. A rule that we built on such steps called 22 of 50 published cases of selective deposition rightly (44%), where always saying “no selectivity” gets 25.", "The Al₂O₃ slab isn't in its lowest form. The values here count from the slab as it was prepared, unless they say otherwise."], "doubts": ["This is one patch of 1.1 nm² of one glass, whose sites differ from each other and from other patches'.", "Some of these results are doubtful; see the notes after them."], "reactions": [{"sort": "leaving with a proton of the face's", "equation": "CHO₂* + H* → HCOOH", "reacting_bonds": {"where_the_path's_search_began": "with the proton of an OH bonded to two Al, for the third molecule that was tried", "bonds_to_form": ["H101–O106"], "bonds_to_break": ["O84–H101"], "bonds_free_to_break_or_stay": ["O106–Al72"]}, "outcome": "One saddle was found on the path.", "values": [{"quantity": "energy of the highest saddle, from the surface before it", "eV": {"HSE06-D3(BJ)": 1.06, "optB88-vdW": 0.99, "rev-vdW-DF2": 0.97, "ωB97M-V": 1.1}}, {"quantity": "reaction energy with all the products on the surface, from the surface before it", "eV": {"HSE06-D3(BJ)": 0.7, "optB88-vdW": 0.6, "rev-vdW-DF2": 0.61, "ωB97M-V": 0.75, "r²SCAN+rVV10 in VASP": 0.77}}, {"quantity": "reaction energy with the by-product in the gas, from the surface before it", "eV": {"r²SCAN+rVV10": 1.51, "HSE06-D3(BJ)": 1.46, "optB88-vdW": 1.38, "rev-vdW-DF2": 1.29, "ωB97M-V": 1.46, "r²SCAN+rVV10 in VASP": 1.53}, "agreement": "The slab's 5 methods with dispersion agree on the sign, and span 0.22 eV, or 15% of r²SCAN+rVV10's value."}, {"quantity": "desorption energy of the by-product, which includes the surface's relaxation afterwards, with no barrier searched for", "eV": {"r²SCAN+rVV10": 0.75, "optB88-vdW": 0.77, "rev-vdW-DF2": 0.69, "ωB97M-V": 0.71}}], "states": [{"state": "the path's start", "is": "a minimum", "energy_eV": 0.0, "lengths_Å": {"H101–O106": 2.3, "O84–H101": 1.02, "O106–Al72": 1.88}}, {"state": "the saddle", "is": "a saddle", "lengths_Å": {"H101–O106": 1.19, "O84–H101": 1.23, "O106–Al72": 2.16}, "angles_deg": {"O84–H101–O106": 140, "Al72–O106–H101": 68}, "imaginary_wavenumber_per_cm": 651, "bonded_neighbours_Å": {"Al72": "O84 1.80, O81 1.82, O57 1.83, O75 1.87, O106 2.16", "O84": "H101 1.23, Al82 1.77, Al72 1.80", "H101": "O106 1.19, O84 1.23", "O106": "H101 1.19, C107 1.33, Al72 2.16"}, "bader_charges_e": {"Al72": 2.59, "O84": -1.6, "H101": 0.63, "O106": -1.31}, "gap_eV": {"r²SCAN+rVV10": 4.48, "HSE06-D3(BJ)": 5.65}, "dipole_e_Å": -0.25}, {"state": "the path's end", "is": "a minimum", "lengths_Å": {"H101–O106": 1.01, "O84–H101": 1.62, "O106–Al72": 3.51}, "bonded_neighbours_Å": {"Al72": "O84 1.73, O57 1.79, O81 1.81, O75 1.87", "O84": "Al72 1.73, Al82 1.76", "H101": "O106 1.01", "O106": "H101 1.01, C107 1.32"}, "bader_charges_e": {"Al72": 2.58, "O84": -1.66, "H101": 0.65, "O106": -1.23}, "gap_eV": {"r²SCAN+rVV10": 4.52, "HSE06-D3(BJ)": 5.55}, "dipole_e_Å": -0.13, "other_bonds_since_the_reactants": "O73–Al82 parted"}, {"state": "the surface after the step", "is": "a minimum", "bonded_neighbours_Å": {"Al72": "O84 1.70, O57 1.79, O81 1.82, O75 1.88", "O84": "Al72 1.70, Al82 1.73"}, "bader_charges_e": {"Al72": 2.58, "O84": -1.69}, "gap_eV": {"r²SCAN+rVV10": 4.44, "HSE06-D3(BJ)": 5.54}, "band_edges_from_the_vacuum_eV": {"r²SCAN+rVV10": {"highest_filled": -6.15, "lowest_empty": -1.71}, "HSE06-D3(BJ)": {"highest_filled": -6.91, "lowest_empty": -1.38}}, "dipole_e_Å": 0.07, "other_bonds_since_the_reactants": "O73–Al82 parted"}, {"state": "the leaving gas", "is": "a molecule of CH₂O₂", "lengths_Å": {"H101–O106": 0.97}, "bonded_neighbours_Å": {"H101": "O106 0.97", "O106": "H101 0.97, C107 1.34"}, "bader_charges_e": {"H101": 0.59, "O106": -1.15}, "homo_lumo_gap_eV": {"r²SCAN+rVV10": 6.07, "HSE06-D3(BJ)": 7.47}}], "vibrations_at_its_top": {"method": "r²SCAN+rVV10, harmonic, with imaginary wavenumbers written as negative", "moving_atoms": "CH2AlO3", "zero_point_energy_less_the_reactants_eV": -0.13, "wavenumbers_per_cm": [3005, 1844, 1733, 1399, 1227, 1198, 1041, 826, 752, 664, 494, 422, 385, 299, 252, 201, 179, 103, 75, 50, -608]}, "positions_Å": {"the surface after the step": "O57 2.77 8.54 12.91; Al72 2.85 8.36 14.70; O75 3.53 6.62 14.88; O81 1.15 8.05 15.27; Al82 4.95 10.71 14.38; O84 3.75 9.73 15.15"}}, {"sort": "loss of its tail with a proton of the face's", "reacting_bonds": {"where_the_path's_search_began": "with the proton of an OH bonded to two Al, for the third molecule that was tried", "bonds_to_form": ["H101–H109"], "bonds_to_break": ["C107–H109", "O84–H101"], "pairs_that_the_search_drew_together": ["C107–O84"]}, "outcome": "One saddle was found on the path.", "doubts": ["Some of these results are doubtful; see the notes after them."], "values": [{"quantity": "energy of the highest saddle, from the surface before it", "eV": {"r²SCAN+rVV10": 2.09, "HSE06-D3(BJ)": 2.27, "optB88-vdW": 1.94, "rev-vdW-DF2": 1.94, "ωB97M-V": 2.39, "r²SCAN+rVV10 in VASP": 2.1}, "agreement": "The slab's 5 methods with dispersion agree on the sign, and span 0.45 eV, or 22% of r²SCAN+rVV10's value."}, {"quantity": "energy of the path's last minimum, from the surface before it. It lies near or above the products apart, and no barrier between the two is known", "eV": {"HSE06-D3(BJ)": 1.31, "optB88-vdW": 0.97, "rev-vdW-DF2": 1.04, "r²SCAN+rVV10 in VASP": 1.25}}, {"quantity": "reaction energy with the by-product in the gas, from the surface before it", "eV": {"HSE06-D3(BJ)": 1.29, "optB88-vdW": 0.93, "rev-vdW-DF2": 0.99, "ωB97M-V": 1.18, "r²SCAN+rVV10 in VASP": 1.19}}], "states": [{"state": "the saddle", "is": "a saddle", "energy_eV": 2.09, "lengths_Å": {"H101–H109": 0.87, "C107–H109": 1.61, "O84–H101": 1.42, "C107–O84": 3.04}, "angles_deg": {"C107–H109–H101": 108, "O84–H101–H109": 169}, "imaginary_wavenumber_per_cm": 778, "bonded_neighbours_Å": {"O84": "Al82 1.76, Al72 1.77", "H101": "H109 0.87", "C107": "O108 1.17, O106 1.20", "H109": "H101 0.87"}, "bader_charges_e": {"O84": -1.58, "H101": 0.34, "C107": 2.2, "H109": -0.23}, "gap_eV": {"r²SCAN+rVV10": 4.56, "HSE06-D3(BJ)": 5.7}, "dipole_e_Å": -0.15}, {"state": "the path's end", "is": "a minimum", "lengths_Å": {"H101–H109": 0.75, "C107–H109": 2.84, "O84–H101": 2.45, "C107–O84": 3.79}, "bonded_neighbours_Å": {"O84": "Al72 1.71, Al82 1.73", "H101": "H109 0.75", "C107": "O108 1.16, O106 1.16", "H109": "H101 0.75"}, "bader_charges_e": {"O84": -1.68, "H101": 0.05, "C107": 2.36, "H109": -0.05}, "gap_eV": {"r²SCAN+rVV10": 4.44, "HSE06-D3(BJ)": 5.57}, "dipole_e_Å": 0.01, "other_bonds_since_the_reactants": "Al72–O106 and O73–Al82 parted"}, {"state": "the surface after the step", "is": "a minimum", "lengths_Å": {"C107–O84": 2.73}, "bonded_neighbours_Å": {"O84": "Al72 1.71, Al82 1.73", "C107": "O108 1.16, O106 1.16"}, "bader_charges_e": {"O84": -1.68, "C107": 2.37}, "gap_eV": {"r²SCAN+rVV10": 4.47, "HSE06-D3(BJ)": 5.57}, "band_edges_from_the_vacuum_eV": {"r²SCAN+rVV10": {"highest_filled": -6.21, "lowest_empty": -1.75}, "HSE06-D3(BJ)": {"highest_filled": -6.98, "lowest_empty": -1.41}}, "dipole_e_Å": 0.04, "other_bonds_since_the_reactants": "Al72–O106 and O73–Al82 parted"}], "notes_on_the_results": {"doubts": ["By the path's end, Al72–O106 parted too. The energies include that."]}}], "rates": {"about": "Rates are by transition-state theory, from each named method's energies on r²SCAN+rVV10's structures, with a value for each temperature. The spread is the range of the methods' logarithms. rev-vdW-DF2 and optB88-vdW are close kin, so their agreement shows little. Gases are ideal, with their translation, rigid rotation, symmetry number and spin. Calculated vibrations are r²SCAN+rVV10's harmonic ones, of the whole molecule and of the surface's light atoms that it engages. A small imaginary one counts as real, and any under 50 cm⁻¹ is raised to that. Estimated vibrations come from a rule of ours, which turns a gas's rigid motions into soft vibrations and is fitted to calculated ones, so their prefactors are only typical ones. On 919 calculated states, most of them outside that fit, it misses the free energy's thermal part by 12% on average (about 13-fold in a rate at 280 °C), and by far more with bulky ligands, so it's shifted to match a like calculated state where there is one. Every site is taken to cover 0.2 nm², to match the calculated one, to ignore its neighbours and to trap each molecule that strikes it while it's empty. Desorption follows from that by detailed balance. “At once” marks a constant over kT/h, about 10¹³ s⁻¹, where this theory fails and no spread is given. A reaction's rate is how fast an unreacted site is converted for good, if that were its only reaction. A layer's group that leaves as a molecule counts as lost only once it's in the gas. Tunnelling, other conformers and a weakly bound molecule's free gliding are left out, so the spread isn't the whole error. These are single steps on an ideal face, and not rates of growth.", "celsius": [150, 250, 350, 450], "reactions": [{"equation": "CHO₂* + H* → HCOOH", "vibrations": "calculated", "over_its_transition_state": {"log10_prefactor_per_second_at_250_C": 14.1, "arrhenius_activation_energy_eV_at_250_C": {"r²SCAN+rVV10": 0.98, "rev-vdW-DF2": 0.89, "optB88-vdW": 0.91, "HSE06-D3(BJ)": 0.98, "ωB97M-V": 1.02}, "log10_rate_constant_per_second": {"rev-vdW-DF2": [3.5, 5.5, 6.9, 7.9], "optB88-vdW": [3.3, 5.3, 6.7, 7.8], "HSE06-D3(BJ)": [2.5, 4.7, 6.2, 7.3], "ωB97M-V": [1.9, 4.3, 7.0]}}, "log10_reverse_rate_constant_per_second": {"rev-vdW-DF2": [9.2, 9.8, 10.2, 10.5], "optB88-vdW": [8.9, 9.6, 10.0], "HSE06-D3(BJ)": [9.2, 9.8, 10.2, 10.5], "ωB97M-V": [9.3, 10.6]}, "desorption_of_its_by_product": {"log10_prefactor_per_second_at_250_C": 16.1, "arrhenius_activation_energy_eV_at_250_C": {"r²SCAN+rVV10": 0.66, "rev-vdW-DF2": 0.6, "optB88-vdW": 0.69, "HSE06-D3(BJ)": 0.68, "ωB97M-V": 0.62}, "log10_rate_constant_per_second": {"r²SCAN+rVV10": [8.3, 9.8, 10.8, 11.5], "rev-vdW-DF2": [9.0, 11.3, 11.9], "optB88-vdW": [7.9, 9.5, 10.6, 11.3], "HSE06-D3(BJ)": [8.1, 9.6, 11.4], "ωB97M-V": [8.7, 10.1, 11.1, 11.8]}}, "log10_rate_per_site_per_second_if_it_were_the_only_reaction": {"rev-vdW-DF2": [3.1, 5.4, 6.9, 7.9], "optB88-vdW": [2.3, 5.0, 6.6, 7.7], "HSE06-D3(BJ)": [1.3, 4.3, 6.0], "ωB97M-V": [1.2, 4.1, 7.0]}}, {"vibrations": "estimated", "over_its_transition_state": {"log10_prefactor_per_second_at_250_C": 14.1, "log10_rate_constant_per_second": {"rev-vdW-DF2": [-8.7, -4.4, -1.4, 0.7], "optB88-vdW": [-8.7, -4.3, -1.4], "HSE06-D3(BJ)": [-12.6, -7.5, -4.0, -1.5], "ωB97M-V": [-14.0, -8.6, -5.0]}}, "log10_rate_per_site_per_second_if_it_were_the_only_reaction": {"rev-vdW-DF2": [-8.7, -4.4, -1.4, 0.7], "optB88-vdW": [-8.7, -4.3, -1.4], "HSE06-D3(BJ)": [-12.6, -7.5, -4.0, -1.5], "ωB97M-V": [-14.0, -8.6, -5.0]}}]}, "notes_on_the_results": {"doubts": ["The layer is crowded, in that its weakest molecule gains 0.6 eV less than a lone one in r²SCAN+rVV10. Any one molecule's loss can relieve that, so a fast loss may only thin the layer."]}, "run_times": ["r²SCAN+rVV10 relaxation in our DFT code, with the learned potential PET-MAD choosing the steps, 3 runs (116 to 121 atoms): 60 to 162 s each on 16 vCPUs (Intel Xeon).", "r²SCAN+rVV10 single point in our DFT code, with a search for lower electronic states, 11 runs (116 to 121 atoms): 37 to 242 s each on 16 vCPUs (AMD EPYC, Intel Xeon).", "search for the step's paths with the learned potential PET-MAD and D3(BJ), 2 runs (121 atoms): 3,327 to 4,845 s each on 32 vCPUs (AMD EPYC).", "r²SCAN+rVV10 search for saddles and their ends in our DFT code, with the learned potential PET-MAD choosing the steps, 2 runs (121 atoms): 758 to 855 s each on 16 vCPUs (AMD EPYC, Intel Xeon).", "r²SCAN+rVV10 relaxation of a molecule in our DFT code, with the learned potential PET-MAD choosing the steps, 2 runs (2 to 5 atoms): 20 to 29 s each on 8 vCPUs (Intel Xeon).", "r²SCAN+rVV10 single point of a molecule in our DFT code, with a search for lower electronic states, 2 runs (2 to 5 atoms): 18 to 22 s each on 8 vCPUs (AMD EPYC).", "rev-vdW-DF2 single point of a molecule in our DFT code, with a search for lower electronic states, 2 runs (2 to 5 atoms): 10 to 16 s each on 8 vCPUs (AMD EPYC).", "optB88-vdW single point of a molecule in our DFT code, with a search for lower electronic states, 2 runs (2 to 5 atoms): 12 s each on 8 vCPUs (AMD EPYC).", "HSE06-D3(BJ) single point of a molecule in our DFT code, with a search for lower electronic states, 2 runs (2 to 5 atoms): 8 to 13 s each on 8 vCPUs (AMD EPYC).", "ωB97M-V single point of a molecule in our DFT code, with a search for lower electronic states, 2 runs (2 to 5 atoms): 35 to 47 s each on 8 vCPUs (AMD EPYC).", "rev-vdW-DF2 single point in our DFT code, with a search for lower electronic states (121 atoms): 61 s on 16 vCPUs (Intel Xeon).", "optB88-vdW single point in our DFT code, with a search for lower electronic states (121 atoms): 107 s on 16 vCPUs (AMD EPYC).", "HSE06-D3(BJ) single point in our DFT code, with a search for lower electronic states (121 atoms): 238 s on 16 vCPUs (Intel Xeon).", "ωB97M-V single point in our DFT code, with a search for lower electronic states (121 atoms): 965 s on 16 vCPUs (Intel Xeon).", "rev-vdW-DF2 single points on 3 structures in our DFT code, with a search for lower electronic states, 2 runs (121 atoms): 86 to 88 s each on 16 vCPUs (AMD EPYC).", "optB88-vdW single points on 3 structures in our DFT code, with a search for lower electronic states, 2 runs (121 atoms): 221 to 263 s each on 16 vCPUs (AMD EPYC, Intel Xeon).", "HSE06-D3(BJ) single points on 3 structures in our DFT code, with a search for lower electronic states, 2 runs (121 atoms): 674 to 826 s each on 16 vCPUs (Intel Xeon).", "ωB97M-V single points on 3 structures in our DFT code, with a search for lower electronic states, 2 runs (121 atoms): 1,498 to 2,102 s each on 16 vCPUs (AMD EPYC, Intel Xeon).", "r²SCAN+rVV10 force constants by finite differences in our DFT code, 5 runs (116 to 121 atoms): 52 to 481 s each on 16 vCPUs (AMD EPYC, Intel Xeon).", "r²SCAN+rVV10 force constants by finite differences in our DFT code (5 atoms): 80 s on 8 vCPUs (AMD EPYC)."]}